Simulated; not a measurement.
{"formula": "Sc3Co", "space_group": "Pnma", "property": "Bader charges", "method": {"name": "r²SCAN, with Bader's analysis of the density", "program": "our DFT code", "known_error": "In our tests on over 100 crystals, our DFT code's and VASP's mean charges of an element differed by 0.01 e in the median, and by about 0.3 e at most, in perchlorates, where our DFT code's match a calculation with all the electrons."}, "notes": ["Sites are numbered by element in the order of the structure's list, and are given only where an element's atoms differ by 0.05 e or more.", "A Bader charge is not an oxidation state: in a salt it's usually smaller, and in an alloy it also counts how the atoms share the space.", "Our own script averages the atoms' charges, and gives any maximum of the density on a bond between two like atoms of a non-metal or metalloid to those atoms.", "Electrons between the atoms, as in an electride, count as an atom's unless the density has a maximum there.", "The remaining notes are on the crystal's structure and ground state.", "r²SCAN puts the magnetic metals Cr, Fe and Co too low in energy beside many of their compounds, so one that has been made can seem unstable, most of all where that element is among its competing phases.", "r²SCAN can give a metal moments that are too large, or that the real one lacks, and can choose the wrong order."], "values": {"mean_charges_e": {"Sc": 0.98, "Co": -2.95}, "charges_of_unlike_sites_e": {"Sc1": 1.03, "Sc2": 1.1, "Sc3": 1.11, "Sc4": 0.77}, "mean_basin_volumes_Å3": {"Sc": 16.4, "Co": 32.1}}, "structure": {"cell": {"a": 12.928, "b": 8.638, "c": 5.83}, "sites": [["Sc", "4c", 0.1068, 0.25, 0.2122], ["Sc", "4c", 0.3544, 0.25, 0.4505], ["Sc", "8d", 0.0368, 0.0652, 0.741], ["Sc", "8d", 0.2133, 0.5677, 0.4031], ["Co", "4c", 0.1811, 0.25, 0.6188], ["Co", "4c", 0.4391, 0.25, 0.0528]], "relaxed_in": "r²SCAN", "starting_structure": "a calculated one from the Materials Project"}, "ground_state": {"method": "r²SCAN", "program": "our DFT code", "energy_above_hull_meV_per_atom": 27, "magnetic_order": "antiferromagnetic"}, "notes_on_the_results": {"notes": ["The remaining notes are on the crystal's structure and ground state.", "Another structure of this formula, one built by analogy with a form of Y₃Co, in space group P2_12_12_1, lies 11 meV per atom below the crystal."]}, "run_times": {"this_property": ["Our DFT code, r²SCAN single point with Bader charges (32 atoms, 140 k-points, spin-polarised): 44 min on 32 vCPUs (Intel Xeon)."]}}